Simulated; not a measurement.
{"guest": "N", "face": "NiAl(100)", "about": "N on the face and between the atoms under it. That bears on whether it gathers at the face of a growing film of NiAl, or is buried in it. The face was cut from the crystal with a = 2.88 Å, with Al outermost.", "coverage": "7 N atoms in the cell, or 10.6 on each nm². One goes under the face while the others stay on their sites.", "method": "Plane-wave PAW DFT in VASP 6.6.1, with its usual datasets at 450 eV. rev-vdW-DF2 made the structures, from the proposals of the learned potential PET-MAD. RPBE, BEEF-vdW and r²SCAN+rVV10 are single points on those, with all lengths scaled to each one's own lattice. The face is an ideal one, in a small cell with no other defect, and energies are electronic unless they say otherwise. The slab is Al40Ni32, 11.5 Å thick with its lowest 24 atoms held, in a cell of 0.66 nm² by 25 Å. Its k-mesh is 3×3 for structures and 4×4 shifted for energies, which are extrapolated from a Gaussian smearing of 0.2 eV, and have a dipole correction. The slab's runs have no spin, and each state was tested for a magnet from one start in rev-vdW-DF2. Against rev-vdW-DF2's, lengths are +1.3% in RPBE, +0.7% in BEEF-vdW, -0.7% in r²SCAN+rVV10. A depth is measured from the surface that a ball of radius 4 Å traces as it rolls over the film's nuclei. An atom is on the face where that is negative, shallow down to 2.15 Å, and deep from there to 4.3 Å.", "search": "PET-MAD relaxed 64 layers on the lone atom's sites, and DFT 2 of them. The layer is the lowest whose atoms all stay apart and on the face. The atom that goes under is PET-MAD's most weakly bound, among those whose removal moves no other by over 0.9 Å, if there are any. PET-MAD relaxed 480 starts of that atom, on the face and under it, and found 74 minima that leave the other atoms on their sites. DFT relaxed the lowest few of each zone, and also started in up to three shallow holes where PET-MAD has no minimum. A zone's state is the lowest that ended there. Any structure in which whole planes of the film had slid was set aside, even if lower, since these values are for the unfaulted film. PET-MAD then tried 96 bands between near minima, and 48 pushes of the atom. A top is the highest saddle that DFT converged on the lowest route that was found between two states, and was followed down on both sides. A route may begin at any site on the face whose depth is less than −0.8 Å, since moves along the face are taken to be easier. A lower state or route may exist, and a hop this near the face needn't have the bulk's barrier. Last, as a test, each buried state with a film atom over 0.6 Å off its clean site was shaken at random, by about 0.08 Å an atom, and relaxed again. One such shake can miss an unstable state.", "known_errors": ["Our check against measurements, mostly quoted ones, had only lone atoms in pure metals, with no halogen and only two on a lattice site. It added the interstitials' zero-point energies. For the deepest H's energy against the enthalpy of solution in the bulk, in 14 cases (H), rev-vdW-DF2 was off by a mean 0.11 eV (24% of their mean size), and by 21% in the changes between them, which met our mark. The first figure is 42% in RPBE, 52% in BEEF-vdW and 23% in r²SCAN+rVV10. For the face's state against the deepest, beside the enthalpy of segregation, in 15 cases (C, S, Si and H), rev-vdW-DF2 was off by a mean 0.29 eV (23% of their mean size), and by 56% in the changes between them, which missed our mark. The first figure is 25% in RPBE, 25% in BEEF-vdW and 30% in r²SCAN+rVV10. Those on a lattice site were off by 0.70 eV (50%) and 0.75 eV (79%), against measurements that we had marked beforehand as weak.", "For the barriers against measured ones, most of which are of diffusion in the bulk and were set beside the inner hop's, in 15 cases (C, H, N and O), rev-vdW-DF2 was off by a mean 0.24 eV (18% of their mean size), and by 34% in the changes between them, which missed our mark. The first figure is 17% in RPBE, 19% in BEEF-vdW and 19% in r²SCAN+rVV10.", "In random samples, the differences between a case's states and tops moved by a mean 0.01 eV (1% of their mean size) and at most 0.10 eV, in 174 cases, with two more k-points each way in rev-vdW-DF2. Lone atoms' formation energies then moved by a mean 0.01 eV (1% of their mean size) and at most 0.14 eV, in 171 cases. The Bader charges' grid wasn't tested.", "Our DFT code, a second code with its own datasets, differed on the energies between states and tops by a mean 0.02 eV (1% of their mean size) and at most 0.14 eV, in 122 cases, and in r²SCAN+rVV10 by a mean 0.02 eV (1% of their mean size) and at most 0.15 eV, in 122 cases. It didn't repeat the formation energies.", "On lattice sites, a larger slab moved those differences in rev-vdW-DF2 by a mean 0.11 eV (13% of their mean size) and at most 0.53 eV, in 18 cases, and the formation energies by a mean 0.09 eV (5% of their mean size) and at most 0.59 eV, in 20 cases.", "Between the atoms, a larger slab moved those differences in rev-vdW-DF2 by a mean 0.08 eV (4% of their mean size) and at most 0.37 eV, in 9 cases, and the formation energies by a mean 0.05 eV (4% of their mean size) and at most 0.20 eV, in 9 cases.", "With three times the starts, on the same potential, 1 of 119 states and 1 of 15 tops were new or over 0.05 eV lower."], "states": {"on the face": {"mean_formation_energy_eV": {"from": "NH3 less 3/2 H2, in the gas", "rev-vdW-DF2": -0.65, "RPBE": -0.19, "BEEF-vdW": -0.55, "r²SCAN+rVV10": -0.62, "range": "0.46 eV, 92% of their mean size", "signs": "agree"}, "in_rev-vdW-DF2": {"depth_Å": -0.69, "height_over_the_clean_face's_outermost_atoms_Å": 0.62, "nearest_neighbours_Å": {"Al": [1.85, 1.85, 1.86], "Ni": [2.13]}, "nearest_other_guest_Å": 2.98, "bader_charge_e": -2.14, "largest_move_of_a_film_atom_Å": 0.81, "strain_energy_of_the_film_without_its_guests_on_the_structures_mesh_eV": 3.29, "wavenumbers_cm-1": "331 613 714", "it_and_its_neighbours_Å": "N 0.00 0.00 0.62; Al 1.82 -0.31 0.44; Al -0.94 -1.59 0.49; Al -0.26 1.79 0.18; Ni -0.36 0.01 -1.48; N -0.68 -3.39 0.68; N 2.10 -2.11 0.61; N -2.74 -1.40 0.55; N 3.39 0.64 0.57; N 1.34 2.69 0.47; N -3.95 3.92 0.70"}}, "shallow": {"energy_over_that_on_the_face_eV": {"rev-vdW-DF2": 2.27, "RPBE": 2.9, "BEEF-vdW": 3.01, "r²SCAN+rVV10": 1.98, "range": "1.03 eV, 41% of their mean size", "signs": "agree"}, "in_rev-vdW-DF2": {"depth_Å": 1.62, "height_over_the_clean_face's_outermost_atoms_Å": -1.22, "nearest_neighbours_Å": {"Al": [1.83, 1.87], "Ni": [2.03, 2.03, 2.07, 2.07]}, "nearest_other_guest_Å": 2.82, "bader_charge_e": -1.65, "largest_move_of_a_film_atom_Å": 0.65, "strain_energy_of_the_film_without_its_guests_on_the_structures_mesh_eV": 1.82, "wavenumbers_cm-1": "378 399 786", "it_and_its_neighbours_Å": "N 0.00 0.00 -1.22; Al -0.02 -0.02 -3.05; Al -0.01 -0.01 0.64; Ni 2.02 -0.07 -1.41; Ni -0.07 2.02 -1.41; Ni -0.03 -2.05 -1.51; Ni -2.05 -0.02 -1.51; N -2.15 -0.05 0.61; N -0.05 2.04 0.73; N 4.03 2.02 0.54; N 2.02 4.04 0.54; N -0.06 -2.15 0.61; N 2.04 -0.05 0.73"}}, "deep": {"energy_over_that_on_the_face_eV": {"rev-vdW-DF2": 2.85, "RPBE": 3.06, "BEEF-vdW": 3.22, "r²SCAN+rVV10": 3.0, "range": "0.37 eV, 12% of their mean size", "signs": "agree"}, "in_rev-vdW-DF2": {"depth_Å": 2.35, "height_over_the_clean_face's_outermost_atoms_Å": -2.61, "nearest_neighbours_Å": {"Ni": [1.95, 1.98], "Al": [1.96, 1.97, 1.98, 1.99]}, "nearest_other_guest_Å": 4.28, "bader_charge_e": -2.16, "largest_move_of_a_film_atom_Å": 0.78, "strain_energy_of_the_film_without_its_guests_on_the_structures_mesh_eV": 2.46, "wavenumbers_cm-1": "456 477 539", "it_and_its_neighbours_Å": "N 0.00 0.00 -2.61; Ni 0.04 0.01 -4.56; Al 0.02 -1.95 -2.75; Al -1.96 0.00 -2.77; Al 1.98 0.00 -2.73; Ni 0.07 0.19 -0.64; Al 0.04 1.98 -2.79; N -0.08 -3.86 0.62; N 2.44 -2.13 0.74; N -2.14 -1.90 0.57; N 4.05 0.36 0.59; N 1.98 2.48 0.69; N -3.58 3.83 0.82"}}}, "barriers": {"rates": "By transition-state theory for one atom, at kT/h over the highest in free energy of the top and the two states, with no tunnelling or count of equivalent paths. Only that atom vibrates, harmonically and as in rev-vdW-DF2, with modes under 50 cm⁻¹ raised to that. At a top it has the two modes across its own motion.", "°C": [200, 300, 400], "from the face to the shallow state": {"route": "PET-MAD's route has 7 saddles, of which DFT tried the highest 2.", "inward": {"barrier_eV": {"rev-vdW-DF2": 5.61, "RPBE": 5.8, "BEEF-vdW": 6.0, "r²SCAN+rVV10": 5.64, "range": "0.39 eV, 7% of their mean size"}, "rev-vdW-DF2_zero_point_change_to_the_top_eV": -0.03, "rev-vdW-DF2_prefactor_at_300_°C_per_s": "7.5e+12", "log10_rate_constant_per_s": {"rev-vdW-DF2": [-46.6, -36.2, -28.9], "RPBE": [-48.7, -37.9, -30.3], "BEEF-vdW": [-50.8, -39.7, -31.8], "r²SCAN+rVV10": [-46.9, -36.4, -29.1], "range": [4.2, 3.5, 2.9]}}, "outward": {"no_single_barrier_or_rate": "On PET-MAD the route passes a minimum 2.3 eV under this state, at a depth of -0.7 Å, from which it has to climb 5.6 eV. If it is that deep, it would hold the atom, and the top's height wouldn't give the time that this way takes.", "top_over_this_state_eV": {"rev-vdW-DF2": 3.33, "RPBE": 2.9, "BEEF-vdW": 2.99, "r²SCAN+rVV10": 3.66, "range": "0.76 eV, 24% of their mean size"}}, "top_in_rev-vdW-DF2": {"depth_Å": 0.03, "height_over_the_clean_face's_outermost_atoms_Å": -0.01, "nearest_neighbours_Å": {"N": [1.51], "Al": [1.82, 2.11], "Ni": [1.84]}, "nearest_other_guest_Å": 1.51, "bader_charge_e": -1.22, "largest_move_of_a_film_atom_Å": 1.02, "strain_energy_of_the_film_without_its_guests_on_the_structures_mesh_eV": 1.99, "wavenumbers_cm-1": "465 758", "it_and_its_neighbours_Å": "N 0.00 0.00 -0.01; N -0.13 0.51 1.41; Al 1.44 -0.54 0.96; Ni -1.03 -0.34 -1.50; Al -0.88 1.89 0.35; N -0.87 3.82 0.63; N 1.29 -2.41 0.60; N -2.82 -2.21 0.47; N 3.21 -0.06 0.70; N 3.37 3.74 0.58"}, "minima_on_its_two_sides_in_rev-vdW-DF2": {"outer": {"is": "with two guests bonded", "depth_Å": -1.11, "eV_against_the_top_on_the_structures_mesh": -3.14}, "inner": {"is": "with two guests bonded", "depth_Å": 0.54, "eV_against_the_top_on_the_structures_mesh": -0.68}}}, "from the shallow state to the deep state": {"route": "PET-MAD's route has 10 saddles, of which DFT tried the highest 2.", "inward": {"no_single_barrier_or_rate": "On PET-MAD the route passes a minimum 2.3 eV under this state, at a depth of -0.7 Å, from which it has to climb 5.6 eV. If it is that deep, it would hold the atom, and the top's height wouldn't give the time that this way takes.", "top_over_this_state_eV": {"rev-vdW-DF2": 3.33, "RPBE": 2.9, "BEEF-vdW": 2.99, "r²SCAN+rVV10": 3.66, "range": "0.76 eV, 24% of their mean size"}}, "outward": {"no_single_barrier_or_rate": "In rev-vdW-DF2 on the structures' mesh, the route passes a minimum 2.93 eV under this state, at a depth of -0.7 Å, from which it has to climb 5.65 eV. That minimum would hold the atom, and the top's height wouldn't give the time that this way takes.", "top_over_this_state_eV": {"rev-vdW-DF2": 2.76, "RPBE": 2.74, "BEEF-vdW": 2.78, "r²SCAN+rVV10": 2.64, "range": "0.14 eV, 5% of their mean size"}}, "top_in_rev-vdW-DF2": {"depth_Å": 0.03, "height_over_the_clean_face's_outermost_atoms_Å": -0.01, "nearest_neighbours_Å": {"N": [1.51], "Al": [1.82, 2.11], "Ni": [1.84]}, "nearest_other_guest_Å": 1.51, "bader_charge_e": -1.22, "largest_move_of_a_film_atom_Å": 1.02, "strain_energy_of_the_film_without_its_guests_on_the_structures_mesh_eV": 1.99, "wavenumbers_cm-1": "464 760", "it_and_its_neighbours_Å": "N 0.00 0.00 -0.01; N -0.13 0.51 1.41; Al 1.44 -0.54 0.96; Ni -1.03 -0.33 -1.50; Al -0.88 1.89 0.35; N -0.87 3.82 0.63; N 1.29 -2.41 0.60; N -2.82 -2.21 0.47; N 3.21 -0.06 0.70; N 3.37 3.74 0.58"}, "minima_on_its_two_sides_in_rev-vdW-DF2": {"outer": {"is": "with two guests bonded", "depth_Å": 0.54, "eV_against_the_top_on_the_structures_mesh": -0.68}, "inner": {"is": "with two guests bonded", "depth_Å": -1.12, "eV_against_the_top_on_the_structures_mesh": -3.14}}}}, "doubts": ["Some of these results are doubtful; see the notes after them."], "notes_on_the_results": {"doubts": ["The clean slab may be a magnet, as its test with spin gave no usable energy.", "The shallow state isn't the lowest that was found. A structure with a further guest on another site lies 0.10 eV lower, in rev-vdW-DF2 on the structures' mesh, and such structures weren't sought for themselves."]}, "run_times": ["rev-vdW-DF2 single points on a crystal at several volumes in VASP (2 atoms): 381 s on 16 vCPUs (AMD EPYC).", "RPBE single points on a crystal at several volumes in VASP (2 atoms): 28 s on 16 vCPUs (AMD EPYC).", "BEEF-vdW single points on a crystal at several volumes in VASP (2 atoms): 385 s on 16 vCPUs (AMD EPYC).", "r²SCAN+rVV10 single points on a crystal at several volumes in VASP (2 atoms): 86 s on 16 vCPUs (AMD EPYC).", "a search with the learned potential PET-MAD, 9 runs (72 to 79 atoms): 19 to 3,757 s each on 16 vCPUs (AMD EPYC, Intel Xeon).", "rev-vdW-DF2 relaxation of a slab in VASP, with the learned potential PET-MAD choosing the steps, 22 runs (72 to 79 atoms): 341 to 2,920 s each on 16 vCPUs (AMD EPYC, Intel Xeon).", "rev-vdW-DF2 single point on a slab in VASP, with Bader's charges by critic2, 8 runs (72 to 79 atoms): 404 to 760 s each on 16 vCPUs (AMD EPYC, Intel Xeon).", "RPBE, BEEF-vdW and r²SCAN+rVV10 single points on a slab in VASP, 6 runs (72 to 79 atoms): 2,121 to 4,360 s each on 16 vCPUs (AMD EPYC, Intel Xeon).", "rev-vdW-DF2 test for spin in VASP (72 atoms): 5,121 s on 16 vCPUs (AMD EPYC).", "rev-vdW-DF2 test for spin, force constants of a guest, and single point without it in VASP, 6 runs (79 atoms): 1,763 to 3,052 s each on 16 vCPUs (AMD EPYC, Intel Xeon).", "rev-vdW-DF2 search for a saddle in VASP, with the learned potential PET-MAD choosing the steps, 4 runs (79 atoms): 1,148 to 1,672 s each on 16 vCPUs (AMD EPYC, Intel Xeon).", "rev-vdW-DF2 relaxations from a saddle's two sides in VASP, with the learned potential PET-MAD choosing the steps, 2 runs (79 atoms): 3,298 to 3,664 s each on 16 vCPUs (AMD EPYC).", "rev-vdW-DF2 relaxation of a molecule, and its single points in four functionals, in VASP, 2 runs (2 to 4 atoms): 132 to 197 s each on 16 vCPUs (AMD EPYC, Intel Xeon)."]}